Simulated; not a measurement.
{"formula": "HfZrCSb", "space_group": "P-3m1", "property": "relaxed structure and formation energy", "method": {"name": "r²SCAN", "program": "dft", "known_error": "On compounds other than oxides and halides in our tests, it missed measured formation enthalpies by 0.06 eV per atom and volumes by 1.6% on average. Its competing phases and elements may have used any of our builds. Put on one zero, their energies agreed within 0.13 meV per atom in nine of ten, but about one magnetic run in fifty ended in another state."}, "notes": ["A learned potential took the relaxation's first steps, and DFT finished it. No distortion of lower symmetry was looked for, except any that an order of spins or orbitals brings, so the crystal may be unstable against one.", "The values with spin–orbit coupling rest on a further run, with no atom moved. All the others leave it out.", "The hull is built from a list of measured and predicted phases of these elements, in the same method. Most of those were relaxed by a learned potential and then loosely by DFT, which in a few left the potential's cell as it was.", "In our tests the cohesive energies of 22 transition metals missed by 0.4 eV per atom on average, and a compound carries its elements' errors in proportion.", "The states at the Fermi level are averaged over about 0.1 eV.", "A label such as C1 counts that element's sites, in the structure's order.", "Our list of phases has no other structure of this formula, so none was compared."], "structure": {"cell": {"a": 3.438, "c": 13.818}, "sites": [["Hf", "2d", "1/3", "2/3", 0.0862], ["Zr", "2d", "1/3", "2/3", 0.4115], ["C", "1a", 0, 0, 0], ["C", "1b", 0, 0, 0.5], ["Sb", "2d", "1/3", "2/3", 0.7528]], "relaxed_in": "r²SCAN", "before_relaxation": {"source": "a calculated one from the Open Quantum Materials Database", "space_group": "P-3m1", "cell": {"a": 3.431, "c": 13.971}, "sites": [["Hf", "2d", "1/3", "2/3", 0.0856], ["Zr", "2d", "1/3", "2/3", 0.4119], ["C", "1a", 0, 0, 0], ["C", "1b", 0, 0, 0.5], ["Sb", "2d", "1/3", "2/3", 0.7524]]}}, "values": {"formation_energy_eV_per_atom": -0.867, "energy_above_hull_meV_per_atom": 83, "cohesive_energy_eV_per_atom": 6.42, "band_gap_eV": 0.0, "states_at_fermi_level_per_eV_per_atom": 0.46, "unenhanced_sommerfeld_coefficient_mJ_per_K2_per_mol_of_atoms": 1.08, "density_g_per_cm3": 9.47, "volume_Å3_per_atom": 17.68, "magnetic_order": "none", "formation_energy_with_spin_orbit_eV_per_atom": -0.867, "band_gap_with_spin_orbit_eV": 0.0, "states_at_fermi_level_with_spin_orbit_per_eV_per_atom": 0.46, "dimensions_of_bonding": 3, "is_polar": false, "nearest_neighbours_Å": {"Hf–C": 2.31, "Zr–C": 2.33, "Hf–Sb": 2.98}, "neighbours": {"Hf": "3 C at 2.31 Å, 3 Sb at 2.98 Å and 9 Hf (3 at 3.10 and 6 at 3.44 Å)", "Zr": "3 C at 2.33 Å, 3 Sb at 3.02 Å and 9 Zr (3 at 3.15 and 6 at 3.44 Å)", "C1": "6 Hf at 2.31 Å [CHf₆ octahedron, angles 84 to 96°]", "C2": "6 Zr at 2.33 Å [CZr₆ octahedron, angles 85 to 95°]", "Sb": "3 Hf at 2.98 Å, 3 Zr at 3.02 Å and 6 Sb at 3.44 Å"}, "lowest_mixture_of_other_formulas": [{"formula": "HfC", "space_group": "Fm-3m", "share_of_atoms": 0.5, "formation_energy_eV_per_atom": -1.086, "structure_is_from": "the Materials Project"}, {"formula": "ZrSb", "space_group": "Cmcm", "share_of_atoms": 0.5, "formation_energy_eV_per_atom": -0.814, "structure_is_from": "the Materials Project"}], "energy_above_that_mixture_meV_per_atom": 83}, "notes_on_the_results": {"notes": ["Through its 3 C, Hf shares edges with 3 Hf, and corners with 9 Hf (Hf–C–Hf 96 to 180°). Through its 3 C, Zr shares edges with 3 Zr, and corners with 9 Zr (Zr–C–Zr 95 to 180°). That count leaves out Sb.", "The formation energy is relative to hcp Hf, ω-Zr (lower in r²SCAN than its usual form), graphite and rhombohedral Sb.", "No lower state came from starting with parallel or opposed spins."]}, "run_times": {"relaxation_and_ground_state": ["The learned potential PET-MAD, first guess at the structure, which DFT may not use (8 atoms): 15 s on 4 vCPUs (AMD EPYC).", "r²SCAN single point, 8 runs (8 atoms): from 11 s (300 k-points, light settings) to 32 s (300 k-points, spin-polarised, light settings) on 4 vCPUs (Intel Xeon), summing to 2.8 min.", "r²SCAN single point, 3 runs (spin-polarised, light settings): from 18 s (16 atoms, 150 k-points) to 48 s (32 atoms, 72 k-points) on 16 vCPUs (Intel Xeon), summing to 85 s.", "r²SCAN relaxation (8 atoms, 288 k-points, 6 steps): 26 s on 4 vCPUs (Intel Xeon).", "r²SCAN relaxation (8 atoms, 784 k-points, 4 steps): 13 s on 16 vCPUs (Intel Xeon).", "r²SCAN single point with band energies (8 atoms, 432 k-points, bands at 211 k-points): 8 s on 16 vCPUs (Intel Xeon).", "r²SCAN single point with density of states (8 atoms, 225 k-points, 1,800-point k-mesh for the density of states): 11 s on 16 vCPUs (Intel Xeon).", "r²SCAN+SOC single point with density of states (8 atoms, 225 k-points, 1,800-point k-mesh for the density of states): 35 s on 16 vCPUs (Intel Xeon).", "Together these used 54 vCPU-minutes."]}}